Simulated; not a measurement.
{"formula": "Tl3RhO6", "space_group": "R-3", "property": "orbital make-up of the electronic states", "method": {"name": "r²SCAN, with Löwdin's projections of the states", "program": "our DFT code", "known_error": "In our tests on 61 crystals, our DFT code and VASP agreed within 0.05 eV on a centre and 1 point on a share nine times in ten, but another choice of orbitals often changes a share by 10 to 60% of itself, and typically moves a centre by 0.1 eV, or by 0.3 for an early metal's d and 0.7 for a metal's p."}, "notes": ["Our DFT code projects the states on free atoms' orbitals, made orthogonal by Löwdin's method, and our own script averages over energy, so counts and shares are approximate.", "A shell's centre is the mean energy of the middle 80% of its filled states, over all its element's atoms, and its marks are the means around their 10% and 90% points. Its count includes its share of the bonds, so a formally empty shell has one too.", "What a shell has below the lowest energy that is counted, as in the 2s bands of N, O and F, is left out, so its count can be short.", "Energies are from the Fermi level, and states are counted down to −12 eV, or −17 for Tl 6s. A shell may have gaps between its marks, so its centre is a mean and needn't be a level. Weight in a distant band can pull a mark far out, and the centre too.", "Densities of states are of both spins, and are converged to about 5%, except beside narrow peaks and in dips. Those at the Fermi level are averaged over about 0.1 eV, so beside a steep edge they take in its tail.", "The rest of the states lies in shells that aren't named, such as most elements' outer s, or in no orbital, as between the atoms. Most metals' empty p shells aren't projected on, so their neighbours' counts and shares take in part of that weight.", "These states are calculated without spin–orbit coupling, which would split Tl 6p."], "caution": "Some of these results are doubtful; see the notes after them.", "values": {"filled_shells": {"Tl 6s": {"electrons_per_atom": 0.9, "centre_eV": -5.71, "lower_mark_eV": -6.9, "upper_mark_eV": -1.2}, "Tl 6p": {"electrons_per_atom": 0.7, "centre_eV": -3.99, "lower_mark_eV": -6.7, "upper_mark_eV": -1.3}, "Rh 4d": {"electrons_per_atom": 7.1, "centre_eV": -2.3, "lower_mark_eV": -5.8, "upper_mark_eV": -0.2}, "O 2p": {"electrons_per_atom": 4.9, "centre_eV": -3.48, "lower_mark_eV": -6.7, "upper_mark_eV": -1.4}}, "states_at_the_fermi_level_per_eV_per_atom": 0.082, "mean_states_per_eV_per_atom_in_ranges_from_the_fermi_level": {"−1.5 to 0 eV": 0.48, "−0.3 to 0 eV": 0.64, "0 to 0.3 eV": 0.02, "0 to 1.5 eV": 0.056}, "shares_at_the_fermi_level_percent": {"Rh 4d": 61, "O 2p": 32, "Tl 6p": 3, "Tl 6s": 2, "the rest": 2}, "states_at_the_fermi_level_per_eV_per_atom_of_its_element": {"Tl 6s": 0.004, "Tl 6p": 0.009, "Rh 4d": 0.5, "O 2p": 0.044}}, "structure": {"cell": {"a": 9.273, "c": 11.202}, "sites": [["Tl", "18f", 0.041, 0.263, 0.2111], ["Rh", "3a", 0, 0, 0], ["Rh", "3b", 0, 0, 0.5], ["O", "18f", 0.0307, 0.2017, 0.4094], ["O", "18f", 0.0339, 0.1822, 0.8874]], "relaxed_in": "r²SCAN", "starting_structure": "a calculated one from the Alexandria database"}, "ground_state": {"method": "r²SCAN", "program": "our DFT code", "energy_above_hull_meV_per_atom": 0, "magnetic_order": "none"}, "notes_on_the_results": {"notes": ["Averaged over about 0.1 eV, the curve that gives the ranges' means has 0.240 at its own Fermi level, so the figures at the Fermi level depend much on how the states are smeared and sampled.", "Within 1.5 eV of the Fermi level the density of states, per eV and atom and averaged over about 0.1 eV, is highest (0.98) at the lower end of that range. Within 1.5 eV of the Fermi level it is lowest (0.021) at +0.20 eV.", "The remaining notes are on the crystal's structure and ground state.", "The ground state's bands, in r²SCAN, touch or overlap only slightly, and that functional can close a real gap."]}, "run_times": {"this_property": ["Our DFT code, r²SCAN single point with density of states (20 atoms, 6×6×6 k-mesh, 10×10×10 k-mesh for the density of states): 37 s on 16 vCPUs (AMD EPYC)."]}}